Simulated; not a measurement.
{"material": "amorphous SiO₂/largely crystalline HfO₂ with an oxide layer of 75% Pm and 25% W", "family": "dipole layers between amorphous silica and largely crystalline hafnia", "design": {"dopant": "W", "codopant": "Pm", "share": 75}, "added_cations_1e14_per_cm2": {"Pm": 5.44, "W": 1.81}, "method": "Learned potentials made this structure. NEP89 quenched the two films, and PET-MAD relaxed them, and then, with every mass set to 25 u, melted the middle of the stack at 5000 K, held it at 3200 K for 4.5 ps, cooled it to 1400 K in 9 ps and then to 100 K, and relaxed it. r²SCAN in our DFT code at 500 eV (PAW, Γ point, dipole correction) then relaxed it for up to 12 steps, towards 0.12 eV/Å. Atoms tagged 0 stayed where the potentials put them, and those tagged 2 moved as one body. The undoped stacks' and crystalline oxides' values were calculated beforehand in our DFT code, with the same PAW files. A threshold shift is the vacuum step of a blank, which is the same stack with a layer of HfO₂, less this stack's. The learned potential is poor for open 4f shells, so it melted La in place of Pm, and only the DFT relaxation tells the two apart. There Pm is trivalent, with its 4f electrons held in the core, so their levels are left out of the gap.", "check_against_measurements": "This method missed its check: for six elements, differences between mean shifts were 0.32 V off, where 0.25 was allowed and predicting no change gives 0.44. That supports a large change's direction, and not its size. The other quantities are unchecked. No measured shift was compared for Pm. No measured shift was compared for W.", "limits": "There is no silicon channel, gate metal or fixed charge, and the layer was put at the interface by hand. The potentials have no explicit long-range electrostatics. PET-MAD's energies favour large dipoles more than r²SCAN's do, so it probably exaggerates differences between layers. The slab's free faces can set its gap. The melt's height is fixed by an assumed volume for each oxide, which the added thickness mostly repeats.", "note": "This is one small glass. Its step scatters from glass to glass by 0.6 to 1.2 V, depending on the layer, so only the mean of many is a prediction. A state's shares are as our DFT code divides it among the atoms, and another division would give other shares.", "caution": "Some of these results are doubtful; see the notes after them.", "zero_of_the_shifts": "The blank only adds HfO₂ to HfO₂, which should shift nothing, yet its vacuum step lies 0.26 ± 0.05 V from that of the stack with no layer, for an unknown cause. So the zero of these shifts is unsure by about that much, and those from the blank were mostly more negative than the measured ones.", "threshold_shift_of_all_cells_V": {"mean": -0.418, "standard_error": 0.075, "cells": 128, "mean_from_the_stack_with_no_layer": -0.153}, "r2SCAN": {"vacuum_step_hafnia_less_silica_eV": -2.087, "slab_gap_eV": 3.37, "highest_filled_state_shares": {"Si": 0.02, "O": 0.96, "Hf": 0.0, "Pm": 0.02, "W": 0.0}, "lowest_empty_state_shares": {"Si": 0.0, "O": 0.38, "Hf": 0.06, "Pm": 0.04, "W": 0.52}, "threshold_shift_V": 0.47, "largest_force_left_eV_per_angstrom": 0.09, "dopants": {"Pm": {"effective_coordination_number": 5.17, "oxygen_bond_angstrom": 2.344, "share_of_its_oxygens_on_Si": 0.36, "share_of_its_oxygens_on_Hf": 0.36}, "W": {"effective_coordination_number": 4.59, "oxygen_bond_angstrom": 1.852, "share_of_its_oxygens_on_Si": 0.0, "share_of_its_oxygens_on_Hf": 0.4}}, "Si_O_Si_bridges": 43, "oxygens_on_one_Si": 10, "O_O_bonds": 0}, "structure_from_the_learned_potentials": {"cell_angstrom": [10.5, 10.5, 30.0], "elements": "Si O Si O O O O O O Si O O O O Si Si O Si O Si O O O O Si O Si Si O O Si O O Si Si Si O O O Si O Si O O O Si Si Si Si O O O O O O O O O O O Si Si O O Si O O Si O O O O Hf O O O O O O O O O O O Hf Hf Hf O Hf O O O O O Hf Hf O O Hf O Hf O O O Hf O O O O Hf Hf O O Hf O O O O Hf Hf O O Hf Hf O O Hf O O Hf O O O Hf Hf O O O Hf O Hf O Hf O O Pm O O O O O O Pm O O W Pm O Pm Pm O O W O O Pm O", "tags": "11101010110010101110000110000110000010011010110111100110111000100001110011112122211211121222111221212222121122212221211121121112211112211221222211111111111111111111111", "positions_angstrom": [[7.56, 9.853, 11.735], [10.483, 0.905, 10.538], [1.38, 8.412, 11.019], [9.895, 1.526, 6.386], [7.85, 4.097, 10.529], [2.95, 8.216, 5.664], [6.308, 0.045, 12.43], [3.954, 6.67, 9.089], [9.876, 10.126, 16.162], [9.947, 1.109, 12.059], [7.539, 0.433, 5.618], [5.524, 9.154, 5.589], [2.511, 4.6, 11.856], [8.316, 4.594, 8.03], [3.023, 7.569, 17.102], [4.426, 3.384, 8.912], [8.362, 4.756, 13.16], [7.204, 4.82, 9.212], [1.896, 2.477, 10.59], [0.412, 2.685, 6.929], [1.203, 8.597, 7.575], [1.874, 0.763, 8.554], [1.94, 2.366, 6.513], [6.973, 6.358, 9.717], [6.364, 7.279, 10.952], [10.326, 4.081, 6.364], [7.068, 9.426, 6.059], [8.041, 10.284, 8.659], [0.317, 2.795, 8.558], [5.402, 8.42, 10.252], [3.061, 3.114, 11.464], [9.375, 7.399, 7.61], [2.1, 6.208, 7.158], [9.219, 7.242, 5.992], [4.06, 9.236, 6.319], [2.875, 1.327, 7.364], [10.242, 4.202, 16.355], [3.12, 4.274, 8.584], [8.546, 5.795, 5.667], [2.061, 1.625, 13.895], [8.973, 10.378, 12.438], [1.636, 7.568, 6.386], [5.611, 6.415, 12.062], [5.764, 4.244, 8.559], [10.34, 4.757, 11.476], [8.869, 4.068, 11.801], [8.265, 1.59, 6.495], [4.092, 8.258, 9.343], [1.26, 5.478, 11.248], [4.396, 3.096, 10.543], [7.66, 10.3, 10.182], [0.289, 7.352, 5.459], [3.415, 0.221, 6.32], [1.424, 6.967, 11.919], [2.748, 8.687, 10.154], [9.588, 9.929, 8.323], [3.176, 2.192, 12.816], [9.094, 2.485, 12.124], [0.53, 1.414, 13.302], [7.849, 1.303, 8.073], [10.303, 8.498, 8.373], [2.657, 5.803, 8.633], [1.43, 5.797, 9.674], [7.112, 9.356, 7.691], [8.732, 4.411, 6.486], [4.313, 8.902, 7.87], [8.168, 8.371, 5.458], [0.979, 1.696, 9.545], [1.256, 9.439, 12.222], [7.507, 8.211, 11.712], [4.19, 2.051, 8.009], [7.878, 3.098, 5.993], [4.255, 10.026, 18.995], [2.988, 6.544, 18.47], [7.262, 4.532, 16.949], [1.586, 8.296, 16.86], [0.716, 4.197, 24.541], [4.218, 0.695, 20.86], [4.218, 4.197, 24.541], [0.717, 9.446, 24.542], [9.469, 1.788, 22.532], [2.802, 9.03, 19.908], [2.327, 3.757, 18.608], [7.718, 9.445, 24.541], [7.54, 9.801, 19.281], [4.23, 4.709, 18.994], [6.141, 7.048, 20.47], [4.219, 9.446, 24.541], [2.292, 7.205, 20.36], [5.968, 9.763, 22.722], [5.966, 1.79, 22.532], [9.469, 9.763, 22.721], [5.674, 8.762, 19.687], [9.773, 7.758, 15.016], [0.231, 3.931, 18.288], [2.467, 8.295, 24.112], [4.214, 7.006, 24.479], [0.812, 5.856, 20.924], [9.469, 3.046, 24.114], [9.013, 2.919, 18.54], [4.218, 5.631, 23.011], [7.72, 4.196, 24.542], [7.72, 7.004, 24.482], [4.219, 1.756, 24.489], [9.571, 6.824, 20.386], [2.468, 4.515, 22.723], [2.614, 0.264, 14.535], [8.006, 8.164, 20.36], [9.469, 4.51, 22.719], [5.968, 3.046, 24.115], [9.469, 8.295, 24.113], [6.026, 0.641, 18.841], [0.718, 7.004, 24.486], [4.22, 0.384, 23.016], [2.462, 7.041, 22.528], [0.511, 3.114, 20.255], [0.719, 1.755, 24.487], [4.195, 4.13, 17.006], [7.621, 4.419, 19.074], [2.84, 2.514, 16.94], [2.47, 1.793, 22.534], [8.084, 8.752, 17.582], [9.39, 1.816, 20.368], [2.468, 3.048, 24.116], [0.8, 1.991, 17.438], [4.165, 6.118, 20.778], [2.323, 2.109, 20.395], [5.969, 4.513, 22.724], [5.969, 7.039, 22.53], [5.857, 2.0, 20.393], [7.724, 5.706, 20.854], [7.628, 3.064, 20.604], [5.872, 3.272, 18.668], [7.719, 0.381, 23.014], [0.718, 5.633, 23.012], [0.801, 0.69, 20.803], [5.992, 5.821, 18.915], [7.718, 1.754, 24.484], [0.72, 0.383, 23.015], [7.461, 9.969, 14.928], [7.72, 5.63, 23.012], [9.471, 7.038, 22.53], [5.968, 8.296, 24.112], [2.469, 9.767, 22.724], [1.92, 2.672, 15.127], [5.128, 0.112, 14.276], [7.247, 2.047, 15.992], [4.197, 8.609, 13.957], [0.437, 8.05, 19.688], [2.92, 1.116, 18.583], [5.756, 4.066, 14.802], [4.038, 8.846, 17.381], [5.214, 6.608, 14.253], [3.355, 6.755, 15.76], [7.615, 0.558, 20.927], [5.979, 3.28, 16.344], [0.815, 9.963, 18.335], [7.262, 7.352, 15.442], [1.84, 8.531, 14.292], [9.686, 1.915, 15.775], [4.112, 3.279, 20.48], [0.146, 8.24, 9.95], [8.477, 8.833, 15.797], [4.636, 1.786, 16.27], [9.258, 0.319, 18.996], [8.78, 5.581, 15.178], [9.432, 5.512, 18.825]]}, "structure_after_r2SCAN": {"cell_angstrom": [10.5, 10.5, 30.0], "elements": "Si O Si O O O O O O Si O O O O Si Si O Si O Si O O O O Si O Si Si O O Si O O Si Si Si O O O Si O Si O O O Si Si Si Si O O O O O O O O O O O Si Si O O Si O O Si O O O O Hf O O O O O O O O O O O Hf Hf Hf O Hf O O O O O Hf Hf O O Hf O Hf O O O Hf O O O O Hf Hf O O Hf O O O O Hf Hf O O Hf Hf O O Hf O O Hf O O O Hf Hf O O O Hf O Hf O Hf O O Pm O O O O O O Pm O O W Pm O Pm Pm O O W O O Pm O", "tags": "11101010110010101110000110000110000010011010110111100110111000100001110011112122211211121222111221212222121122212221211121121112211112211221222211111111111111111111111", "positions_angstrom": [[7.463, 9.849, 11.708], [10.419, 0.862, 10.462], [1.364, 8.385, 10.983], [9.895, 1.526, 6.386], [7.837, 4.05, 10.476], [2.95, 8.216, 5.664], [6.194, 0.098, 12.277], [3.954, 6.67, 9.089], [9.629, 10.072, 15.842], [9.864, 1.049, 11.962], [7.539, 0.433, 5.618], [5.524, 9.154, 5.589], [2.486, 4.54, 11.865], [8.316, 4.594, 8.03], [2.85, 7.426, 16.723], [4.426, 3.384, 8.912], [8.264, 4.712, 13.058], [7.198, 4.822, 9.193], [1.833, 2.459, 10.592], [0.412, 2.685, 6.929], [1.203, 8.597, 7.575], [1.874, 0.763, 8.554], [1.94, 2.366, 6.513], [6.994, 6.361, 9.704], [6.334, 7.267, 10.916], [10.326, 4.081, 6.364], [7.068, 9.426, 6.059], [8.041, 10.284, 8.659], [0.317, 2.795, 8.558], [5.404, 8.43, 10.217], [3.039, 3.064, 11.428], [9.375, 7.399, 7.61], [2.1, 6.208, 7.158], [9.219, 7.242, 5.992], [4.06, 9.236, 6.319], [2.875, 1.327, 7.364], [10.003, 4.02, 15.925], [3.12, 4.274, 8.584], [8.546, 5.795, 5.667], [1.984, 1.565, 13.741], [8.871, 10.37, 12.441], [1.636, 7.568, 6.386], [5.534, 6.383, 11.967], [5.764, 4.244, 8.559], [10.325, 4.736, 11.464], [8.848, 4.035, 11.738], [8.265, 1.59, 6.495], [4.083, 8.256, 9.332], [1.252, 5.449, 11.253], [4.379, 3.069, 10.53], [7.665, 10.279, 10.17], [0.289, 7.352, 5.459], [3.415, 0.221, 6.32], [1.42, 6.951, 11.922], [2.734, 8.675, 10.139], [9.588, 9.929, 8.323], [3.176, 2.018, 12.696], [9.07, 2.455, 12.085], [0.453, 1.316, 13.198], [7.849, 1.303, 8.073], [10.303, 8.498, 8.373], [2.657, 5.803, 8.633], [1.44, 5.79, 9.686], [7.112, 9.356, 7.691], [8.732, 4.411, 6.486], [4.313, 8.902, 7.87], [8.168, 8.371, 5.458], [0.952, 1.676, 9.524], [1.191, 9.448, 12.146], [7.438, 8.209, 11.726], [4.19, 2.051, 8.009], [7.878, 3.098, 5.993], [4.066, 9.844, 18.533], [2.739, 6.366, 18.034], [7.062, 4.514, 16.53], [1.507, 8.332, 16.535], [0.498, 4.054, 24.065], [4.009, 0.537, 20.387], [4.0, 4.054, 24.065], [0.499, 9.303, 24.066], [9.251, 1.645, 22.056], [2.561, 8.89, 19.4], [2.146, 3.551, 18.194], [7.499, 9.302, 24.065], [7.337, 9.643, 18.86], [4.032, 4.558, 18.563], [5.929, 6.903, 20.011], [4.001, 9.303, 24.065], [2.059, 7.078, 19.893], [5.75, 9.62, 22.246], [5.748, 1.647, 22.056], [9.251, 9.62, 22.245], [5.456, 8.663, 19.37], [9.622, 7.681, 14.727], [0.046, 3.734, 17.82], [2.249, 8.152, 23.636], [3.996, 6.862, 24.003], [0.586, 5.727, 20.453], [9.25, 2.903, 23.638], [8.801, 2.769, 18.103], [4.0, 5.488, 22.535], [7.502, 4.053, 24.066], [7.502, 6.861, 24.006], [4.001, 1.613, 24.012], [9.364, 6.696, 19.886], [2.249, 4.372, 22.247], [2.481, 0.281, 14.572], [7.78, 8.009, 19.942], [9.25, 4.367, 22.243], [5.75, 2.902, 23.639], [9.25, 8.152, 23.637], [5.827, 0.474, 18.355], [0.5, 6.861, 24.01], [4.001, 0.241, 22.54], [2.244, 6.898, 22.052], [0.303, 2.95, 19.81], [0.5, 1.612, 24.011], [4.014, 4.011, 16.599], [7.43, 4.286, 18.63], [2.716, 2.345, 16.527], [2.252, 1.65, 22.057], [7.956, 8.514, 17.249], [9.173, 1.68, 19.901], [2.25, 2.904, 23.64], [0.593, 1.832, 17.007], [3.94, 5.97, 20.325], [2.13, 1.95, 19.919], [5.751, 4.37, 22.247], [5.751, 6.896, 22.054], [5.666, 1.841, 19.908], [7.52, 5.555, 20.381], [7.42, 2.92, 20.165], [5.706, 3.129, 18.21], [7.501, 0.238, 22.538], [0.499, 5.49, 22.536], [0.61, 0.526, 20.317], [5.769, 5.688, 18.466], [7.5, 1.611, 24.008], [0.501, 0.24, 22.539], [7.134, 9.89, 14.772], [7.502, 5.487, 22.536], [9.253, 6.895, 22.054], [5.75, 8.153, 23.636], [2.251, 9.624, 22.248], [1.824, 2.77, 14.8], [4.971, 0.062, 14.048], [7.163, 2.122, 15.404], [4.048, 8.6, 13.74], [0.215, 7.932, 19.205], [2.698, 0.896, 18.115], [5.489, 4.099, 14.394], [4.04, 8.535, 16.997], [5.064, 6.624, 14.086], [3.037, 6.644, 15.33], [7.385, 0.419, 20.47], [5.828, 3.244, 15.871], [0.607, 9.906, 17.951], [7.082, 7.256, 15.083], [1.797, 8.5, 14.119], [9.503, 1.822, 15.308], [3.93, 3.109, 20.028], [0.126, 8.198, 9.938], [8.293, 8.751, 15.477], [4.57, 1.709, 15.852], [9.048, 0.15, 18.591], [8.666, 5.575, 14.967], [9.243, 5.365, 18.344]]}, "notes_on_the_results": {"known_limit": "Where our DFT code holds a lanthanide's 4f shell in the core, it uses pslibrary's PAW files with an added f projector. That projector was set by agreement with VASP, so a repeat in VASP isn't wholly independent. "}, "run_times": ["melt and quench of 2 cells with the learned potential PET-MAD, 64 runs (167 atoms): 3,200 to 5,192 s each on 4 vCPUs (AMD EPYC, Intel Xeon).", "r²SCAN relaxation in our DFT code, 128 runs (167 atoms): 168 to 844 s each on 16 vCPUs (AMD EPYC, Intel Xeon).", "HSE06 single point in our DFT code, 4 runs (167 atoms): 476 to 1,114 s each on 16 vCPUs (AMD EPYC, Intel Xeon)."]}